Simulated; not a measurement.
{"formula": "Sr3Pa2PuP6", "space_group": "C2/m", "property": "orbital make-up of the electronic states", "method": {"name": "r²SCAN+rVV10, with Löwdin's projections of the states", "program": "our DFT code", "known_error": "In our tests on 61 crystals, our DFT code and VASP agreed within 0.05 eV on a centre and 1 point on a share nine times in ten, but another choice of orbitals often changes a share by 10 to 60% of itself, and typically moves a centre by 0.1 eV, or by 0.3 for an early metal's d and 0.7 for a metal's p."}, "notes": ["Our DFT code projects the states on free atoms' orbitals, made orthogonal by Löwdin's method, and our own script averages over energy, so counts and shares are approximate.", "A shell's centre is the mean energy of the middle 80% of its filled states, over all its element's atoms, and its marks are the means around their 10% and 90% points. Its count includes its share of the bonds, so a formally empty shell has one too.", "Energies are from the Fermi level, and states are counted down to −12 eV, or −17 for Pa 6d, Pu 6d and P 3p. A shell may have gaps between its marks, so its centre is a mean and needn't be a level. Weight in a distant band can pull a mark far out, and the centre too.", "In reality the 5f states of Pa and Pu are much changed by spin–orbit coupling and by correlation, which are left out, so their figures are only a rough guide.", "Densities of states are of both spins, and are converged to about 5%, except beside narrow peaks and in dips. Those at the Fermi level are averaged over about 0.1 eV, so beside a steep edge they take in its tail.", "The rest of the states lies in shells that aren't named, such as most elements' outer s, or in no orbital, as between the atoms. Most metals' empty p shells aren't projected on, so their neighbours' counts and shares take in part of that weight.", "The empty d shell of Sr is projected on for the shares, and not for the counts.", "The d shells of Sr, Pa and Pu are wide enough to take in part of the neighbours' states, so their weight in the filled states and at the Fermi level can be too high.", "The remaining notes are on the crystal's structure and ground state.", "Few compounds of Pa have been made, so a missing competing phase is likelier than usual.", "A partly filled 5f shell has several states in r²SCAN, and a calculation can end in one that is up to 0.1 eV per atom above the lowest, with another gap and another ranking of the magnetic orders. In our tests, r²SCAN's volumes for metals with moments on plutonium ran from 6% too small to 10% too large.", "The ground state's moments on plutonium are the spins alone, without the orbital moments that spin–orbit coupling brings. The real moments on plutonium, and their order, may be quite different, and in many such metals they vanish.", "DFT can miss strong correlation in the 5f bands of protactinium and plutonium, so the real states at the Fermi level may be quite different.", "r²SCAN+rVV10 can give a metal moments that are too large, or that the real one lacks, and can choose the wrong order."], "values": {"filled_shells": {"Pa 6d": {"electrons_per_atom": 3.0, "centre_eV": null, "lower_mark_eV": null, "upper_mark_eV": -1.8}, "Pa 5f": {"electrons_per_atom": 1.6, "centre_eV": -1.84, "lower_mark_eV": -3.8, "upper_mark_eV": -0.5}, "Pu 6d": {"electrons_per_atom": 2.3, "centre_eV": null, "lower_mark_eV": null, "upper_mark_eV": -1.4}, "Pu 5f": {"electrons_per_atom": 5.3, "centre_eV": -1.22, "lower_mark_eV": -2.3, "upper_mark_eV": -0.7}, "P 3p": {"electrons_per_atom": 4.0, "centre_eV": -2.57, "lower_mark_eV": -3.8, "upper_mark_eV": -1.7}}, "states_at_the_fermi_level_per_eV_per_atom": 0.56, "mean_states_per_eV_per_atom_in_ranges_from_the_fermi_level": {"−1.5 to 0 eV": 0.34, "−0.3 to 0 eV": 0.26, "0 to 0.3 eV": 1.26, "0 to 1.5 eV": 1.7}, "shares_at_the_fermi_level_percent": {"Pa 5f": 45, "Sr 4d": 17, "Pu 5f": 12, "Pa 6d": 12, "Pu 6d": 8, "P 3p": 3, "the rest": 3}, "states_at_the_fermi_level_per_eV_per_atom_of_its_element": {"Sr 4d": 0.37, "Pa 6d": 0.4, "Pa 5f": 1.53, "Pu 6d": 0.55, "Pu 5f": 0.81, "P 3p": 0.034}}, "structure": {"cell": {"a": 7.176, "b": 12.435, "c": 7.311, "beta": 109.13}, "sites": [["Sr", "2a", 0, 0, 0], ["Sr", "4g", 0, 0.3355, 0], ["Pa", "4h", 0, 0.167, 0.5], ["Pu", "2d", 0, 0.5, 0.5], ["P", "4i", 0.2282, 0, 0.7169], ["P", "8j", 0.244, 0.3282, 0.717]], "relaxed_in": "r²SCAN+rVV10", "starting_structure": "a calculated one from the Alexandria database"}, "ground_state": {"method": "r²SCAN+rVV10", "program": "our DFT code", "energy_above_hull_meV_per_atom": 17, "magnetic_order": "ferromagnetic"}, "notes_on_the_results": {"notes": ["Part of Pa 6d lies far down, among the s bands, which pull its lower mark down to −10.1 eV, and can pull its centre too, which comes out at −3.94 eV, so neither is given as a value.", "Part of Pu 6d lies far down, among the s bands, which pull its lower mark down to −10.0 eV, and can pull its centre too, which comes out at −3.93 eV, so neither is given as a value.", "Within 1.5 eV of the Fermi level the density of states, per eV and atom and averaged over about 0.1 eV, is highest (3.17) at +0.65 eV. It stays above half of that from +0.23 to +0.93 eV. Within 1.5 eV of the Fermi level it is lowest (0.014) at −0.45 eV."]}, "run_times": {"this_property": ["Our DFT code, r²SCAN+rVV10 single point with density of states, 2 runs (12 atoms, 180 k-points, 1,210-point k-mesh for the density of states, spin-polarised): 2.3 to 4.5 min each on 16 vCPUs.", "Of these, the runs added for the analysis of the shells (methods run: r²SCAN+rVV10) used 36 vCPU-minutes.", "Of these, the runs added for the analysis of the Fermi level (methods run: r²SCAN+rVV10) used 71 vCPU-minutes.", "A calculation may also rest on runs that weren't added for it."]}}